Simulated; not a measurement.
{"formula": "Ca8Pt3Au2", "space_group": "Cmmm", "property": "orbital make-up of the electronic states", "method": {"name": "r²SCAN, with Löwdin's projections of the states", "program": "our DFT code", "known_error": "In our tests on 61 crystals, our DFT code and VASP agreed within 0.05 eV on a centre and 1 point on a share nine times in ten, but another choice of orbitals often changes a share by 10 to 60% of itself, and typically moves a centre by 0.1 eV, or by 0.3 for an early metal's d and 0.7 for a metal's p."}, "notes": ["Our DFT code projects the states on free atoms' orbitals, made orthogonal by Löwdin's method, and our own script averages over energy, so counts and shares are approximate.", "A shell's centre is the mean energy of the middle 80% of its filled states, over all its element's atoms, and its marks are the means around their 10% and 90% points. Its count includes its share of the bonds, so a formally empty shell has one too.", "Energies are from the Fermi level, and states are counted down to −12 eV. A shell may have gaps between its marks, so its centre is a mean and needn't be a level. Weight in a distant band can pull a mark far out, and the centre too.", "Densities of states are of both spins, and are converged to about 5%, except beside narrow peaks and in dips. Those at the Fermi level are averaged over about 0.1 eV, so beside a steep edge they take in its tail.", "The empty d shell of Ca is projected on for the shares, and not for the counts.", "The d shell of Ca is wide enough to take in part of the neighbours' states, so its weight at the Fermi level can be too high.", "These states are calculated without spin–orbit coupling, which would split Au 5d and Pt 5d."], "caution": "Some of these results are doubtful; see the notes after them.", "values": {"filled_shells": {"Pt 5d": {"electrons_per_atom": 9.5, "centre_eV": -3.05, "lower_mark_eV": -3.6, "upper_mark_eV": -2.4}, "Au 5d": {"electrons_per_atom": 9.9, "centre_eV": -4.98, "lower_mark_eV": -5.1, "upper_mark_eV": -4.8}}, "states_at_the_fermi_level_per_eV_per_atom": 0.39, "mean_states_per_eV_per_atom_in_ranges_from_the_fermi_level": {"−1.5 to 0 eV": 0.39, "−0.3 to 0 eV": 0.37, "0 to 0.3 eV": 0.43, "0 to 1.5 eV": 0.7}, "shares_at_the_fermi_level_percent": {"Ca 3d": 41, "Pt 5d": 5, "Au 5d": 1, "the rest": 52}, "states_at_the_fermi_level_per_eV_per_atom_of_its_element": {"Ca 3d": 0.26, "Pt 5d": 0.086, "Au 5d": 0.026}}, "structure": {"cell": {"a": 9.956, "b": 14.165, "c": 4.98}, "sites": [["Ca", "4i", 0, 0.1198, 0], ["Ca", "4i", 0, 0.3813, 0], ["Ca", "8q", 0.2478, 0.3808, 0.5], ["Pt", "2c", 0.5, 0, 0.5], ["Pt", "4g", 0.2473, 0, 0], ["Au", "4j", 0, 0.2495, 0.5]], "relaxed_in": "r²SCAN", "starting_structure": "a calculated one from the Alexandria database"}, "ground_state": {"method": "r²SCAN", "program": "our DFT code", "energy_above_hull_meV_per_atom": 61, "magnetic_order": "none"}, "notes_on_the_results": {"notes": ["Within 1.5 eV of the Fermi level the density of states, per eV and atom and averaged over about 0.1 eV, is highest (0.99) at +0.80 eV. It stays above half of that from +0.23 to +1.23 eV. Within 1.5 eV of the Fermi level it is lowest (0.20) at the lower end of that range.", "The rest of the states lies in shells that aren't named, such as most elements' outer s, or in no orbital, as between the atoms. At the Fermi level it is so large that the named shells are a poor description. Most metals' empty p shells aren't projected on, so their neighbours' counts and shares take in part of that weight."]}, "run_times": {"this_property": ["Our DFT code, r²SCAN single point with density of states, 2 runs (13 atoms, 175 k-points, 832-point k-mesh for the density of states): 35 to 44 s each on 16 vCPUs.", "Of these, the runs added for the analysis of the shells (methods run: r²SCAN) used 12 vCPU-minutes.", "Of these, the runs added for the analysis of the Fermi level (methods run: r²SCAN) used 9.3 vCPU-minutes.", "A calculation may also rest on runs that weren't added for it."]}}